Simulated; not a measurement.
{"formula": "Sc4SnGeC", "space_group": "Cmcm", "property": "Mössbauer parameters", "of": {"nucleus": "119Sn"}, "method": {"name": "r²SCAN", "program": "dft", "known_error": "In our tests its isomer shifts missed 27 measured ones by 0.12 mm/s on average, and its splittings were typically a quarter off, and too large for tin(II)."}, "notes": ["The parameters are for atoms at rest. Velocities are for the γ ray of 23.87 keV. The splitting has the sign of eQVzz, for the excited level's tabulated quadrupole moment Q of −132 mb (Stone, IAEA, INDC(NDS)-0833, 2021).", "The isomer shift is against CaSnO₃ or SnO₂, from the density at the nucleus by a straight line that is fitted to the measured shifts of 27 sites. How well it ranks similar crystals hasn't been tested.", "Spin–orbit coupling is left out, which can move the gradients at and beside Sn. In our tests it moved some heavy elements' by next to nothing, and Bi's in Bi₂Se₃ by over half."], "structure": {"cell": {"a": 6.208, "b": 14.576, "c": 6.214}, "sites": [["Sc", "4c", 0, 0.087, 0.25], ["Sc", "4c", 0, 0.4052, 0.25], ["Sc", "8d", 0.25, 0.25, 0], ["Sn", "4c", 0, 0.6054, 0.25], ["Ge", "4c", 0, 0.8876, 0.25], ["C", "4c", 0, 0.2477, 0.25]], "relaxed_in": "r²SCAN", "starting_structure": "a calculated one from the Alexandria database"}, "values": {"sites": {"Sn": {"isomer_shift_mm_per_s": 1.77, "quadrupole_splitting_mm_per_s": 0.51, "Vzz_1e21_V_per_m2": -6.17, "asymmetry": 0.03, "Vzz_axis": "along b (towards a neighbouring Sc)"}}}, "ground_state": {"method": "r²SCAN", "program": "dft", "energy_above_hull_meV_per_atom": 40, "magnetic_order": "none"}, "notes_on_the_results": {"notes": ["By Löwdin's projections, Sn's valence shell holds 1.44 s and 3.54 p electrons, of which the p orbital along the axis of Vzz holds 1.21 electrons, and the two across it 1.16 each on average. These counts move charge from anions to cations, so they compare only between sites with like neighbours, and to about 0.03 electron. In our tests an imbalance of under 0.2 electron followed the gradient poorly. In a few test crystals an s electron was worth about +3.6 mm/s of shift, and a p electron −0.4."]}, "run_times": {"this_property": ["r²SCAN single point with electric field gradients, 2 runs (14 atoms): 13 s (320 k-points) and 21 s (720 k-points) on 16 vCPUs (AMD EPYC).", "r²SCAN single point (14 atoms, 320 k-points): 16 s on 16 vCPUs (AMD EPYC).", "Together these used 13 vCPU-minutes."]}}